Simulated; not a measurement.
{"formula": "Sr2Hf3O8", "space_group": "C2/m", "property": "electric field gradients and quadrupole couplings", "method": {"name": "r²SCAN", "program": "dft", "known_error": "In our tests on 74 crystals, 83 quadrupole couplings of various elements lay typically 10% from the measured ones, and within 25% four times in five, though small ones can be far off."}, "notes": ["The gradients are for atoms at rest. Vzz is the tensor's principal value of largest size. A coupling is the size of eQVzz/h, for the isotope's tabulated quadrupole moment Q (Stone, IAEA, INDC(NDS)-0833, 2021). A site's number counts its element's sites in the structure's order.", "Spin–orbit coupling is left out, which can move the gradients at and beside Hf. In our tests it moved some heavy elements' by next to nothing, and Bi's in Bi₂Se₃ by over half.", "The remaining notes are on the crystal's structure and ground state.", "The gap in r²SCAN is typically 20 to 30% too narrow, by our tests."], "values": {"sites": {"Sr": {"Vzz_1e21_V_per_m2": -4.96, "asymmetry": 0.12, "isotope": "87Sr", "quadrupole_coupling_size_MHz": 36.6, "highest_NQR_line_MHz": 6.09}, "Hf1": {"Vzz_1e21_V_per_m2": -23.4, "asymmetry": 0.61, "isotope": "177Hf", "quadrupole_coupling_size_MHz": 1906, "highest_NQR_line_MHz": 393}, "Hf2": {"Vzz_1e21_V_per_m2": 22.9, "asymmetry": 0.17, "isotope": "177Hf", "quadrupole_coupling_size_MHz": 1866, "highest_NQR_line_MHz": 399}, "O1": {"Vzz_1e21_V_per_m2": 2.22, "asymmetry": 0.38, "Vzz_axis": "along b", "isotope": "17O", "quadrupole_coupling_size_MHz": 1.38, "highest_NQR_line_MHz": 0.402}, "O2": {"Vzz_1e21_V_per_m2": 0.95, "asymmetry": 0.62, "Vzz_axis": "along b", "isotope": "17O", "quadrupole_coupling_size_MHz": 0.586, "highest_NQR_line_MHz": 0.165}, "O3": {"Vzz_1e21_V_per_m2": -1.6, "asymmetry": 0.11, "Vzz_axis": "at 89° to its shortest bond (to Hf)", "isotope": "17O", "quadrupole_coupling_size_MHz": 0.992, "highest_NQR_line_MHz": 0.297}}}, "structure": {"cell": {"a": 11.859, "b": 6.515, "c": 5.451, "beta": 110.71}, "sites": [["Sr", "4i", 0.2798, 0, 0.8409], ["Hf", "2a", 0, 0, 0], ["Hf", "4h", 0, 0.2629, 0.5], ["O", "4i", 0.0961, 0, 0.4071], ["O", "4i", 0.3969, 0, 0.5445], ["O", "8j", 0.1027, 0.2169, 0.8912]], "relaxed_in": "r²SCAN", "starting_structure": "a calculated one from the Alexandria database"}, "ground_state": {"method": "r²SCAN", "program": "dft", "energy_above_hull_meV_per_atom": 69, "magnetic_order": "none"}, "notes_on_the_results": {"notes": ["By Löwdin's projections, O1's p orbital along the axis of Vzz holds 1.65 electrons, and the two across it 1.69 each on average; O2's p orbital along the axis of Vzz holds 1.64 electrons, and the two across it 1.67 each on average; O3's p orbital along the axis of Vzz holds 1.69 electrons, and the two across it 1.66 each on average. These counts move charge from anions to cations, so they compare only between sites with like neighbours, and to about 0.03 electron. In our tests an imbalance of under 0.2 electron followed the gradient poorly."]}, "run_times": {"this_property": ["r²SCAN single point with electric field gradients (13 atoms, 216 k-points): 27 s on 4 vCPUs (AMD EPYC).", "r²SCAN single point (13 atoms, 216 k-points): 38 s on 4 vCPUs (AMD EPYC).", "Together these used 4.3 vCPU-minutes."]}}